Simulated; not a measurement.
{"formula": "TeSO4", "space_group": "Ima2", "property": "second-order optical susceptibility", "method": {"name": "r²SCAN perturbation theory to third order, for the electrons at low frequency with the ions held", "program": "The DFT code, with our own scripts for the figures over directions", "known_error": "In our tests on 17 crystals with gaps over 1.5 eV in r²SCAN, a main entry was typically 15% from the one measured with infrared light and at worst 3 times it, in NaNO₂, and small entries were far rougher."}, "notes": ["The response has local fields but no excitons, and keeps r²SCAN's own gap, which is about 3.7 eV on its k-mesh, though a mesh can miss the band edges.", "d is half of χ⁽²⁾, in Voigt's notation with x, y and z along a, b and c. Symmetry, and Kleinman's at low frequency, gives the entries that aren't listed, and all change sign in the inverted crystal.", "A powder's d is Kurtz and Perry's root mean square over orientations, which ignores phase matching. The largest d is a size, without its sign.", "Miller's ratio is the powder's d over the cube of the mean linear susceptibility.", "The values leave out spin–orbit coupling.", "The remaining notes are on the crystal's structure and ground state.", "The gap in r²SCAN is typically 20 to 30% too narrow, by our tests.", "With spin–orbit coupling a gap in r²SCAN is usually too narrow, so it needn't be nearer the real one than the gap without."], "caution": "Some of these results are doubtful; see the notes after them.", "values": {"powder_d_pm_per_V": 3.76, "largest_d_with_pump_and_harmonic_polarised_alike_pm_per_V": 5.37, "light_polarised_for_that_d": "at θ = 57° from z and φ = 90° from x", "d_pm_per_V": {"d32": -4.92, "d31": 3.77, "d33": 1.8}, "refractive_indices_for_light_polarised": {"along a": 2.176, "along b": 2.046, "along c": 1.812}, "miller_ratio_pm_per_V": 0.13}, "structure": {"cell": {"a": 6.582, "b": 12.259, "c": 4.478}, "sites": [["Te", "4b", 0.25, 0.1373, 0], ["S", "4b", 0.25, 0.6253, 0.2722], ["O", "4b", 0.25, 0.2012, 0.6138], ["O", "4b", 0.25, 0.5056, 0.1798], ["O", "8c", 0.072, 0.636, 0.5011]], "relaxed_in": "r²SCAN", "starting_structure": "a guess, made by putting other elements into another crystal's structure, and relaxing or resizing it with learned potentials"}, "ground_state": {"method": "r²SCAN", "program": "dft", "energy_above_hull_meV_per_atom": 92, "magnetic_order": "none"}, "notes_on_the_results": {"notes": ["A vibration at Γ is imaginary, at 48i cm⁻¹, so in r²SCAN the crystal would distort, unless zero-point motion or heat holds it. The values are for the structure as it stands."]}, "run_times": {"this_property": ["r²SCAN DFPT Raman tensors and χ⁽²⁾ with their ground state (12 atoms, 16 k-points, 500-point k-mesh for the density and further k-points of its own for the field's response): 87 s on 16 vCPUs (AMD EPYC)."]}}